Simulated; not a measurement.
{"formula": "GdNi(SO4)(OH)3", "space_group": "Pnma", "property": "a calculation that gave no result", "of": {"calculation": "Bader's analysis"}, "method": {"name": "Bader's analysis, for the crystal as relaxed in r²SCAN+U (U = 2.4 eV on Ni)", "program": "dft"}, "notes": ["The remaining notes are on the crystal's structure and ground state.", "In our tests on oxides, the gap in r²SCAN with a U missed measured ones by 0.5 eV on average, and was about as often too wide as too narrow.", "r²SCAN+U can choose the wrong magnetic order, or give one to a crystal that really has none."], "caution": "The crystal's structure or ground state is in some doubt; see the notes after the results.", "structure": {"cell": {"a": 7.069, "b": 7.233, "c": 10.366}, "sites": [["Gd", "4c", 0.2413, 0.25, 0.197], ["Ni", "4a", 0, 0, 0], ["H", "4c", 0.2273, 0.25, 0.9246], ["H", "8d", 0.0225, 0.0514, 0.7638], ["S", "4c", 0.1221, 0.25, 0.5537], ["O", "4c", 0.0547, 0.25, 0.4173], ["O", "4c", 0.1252, 0.25, 0.9875], ["O", "4c", 0.4636, 0.25, 0.8548], ["O", "8d", 0.0457, 0.5638, 0.8094], ["O", "8d", 0.2378, 0.0818, 0.5753]], "relaxed_in": "r²SCAN+U (U = 2.4 eV on Ni)", "starting_structure": "a measured one from the Crystallography Open Database"}, "ground_state": {"method": "r²SCAN+U", "program": "dft", "energy_above_hull_meV_per_atom": 0, "magnetic_order": "antiferromagnetic", "kind_of_order_is_decided_in_this_method": false}, "notes_on_the_results": {"notes": ["The DFT code has no result, since this run didn't finish.", "The remaining notes are on the crystal's structure and ground state.", "The magnetic order is undecided, since the lowest states are too close to rank with confidence.", "In rougher runs, whose k-points may differ, another magnetic order lies only 1.9 meV per Gd or Ni atom above the one that is given, and has a gap in r²SCAN+U that is about 0.4 eV narrower."]}, "run_times": {"this_calculation": ["r²SCAN+U single point with Bader charges, stopped by an error, 2 runs (52 atoms, 90 k-points, spin-polarised): 9.7 to 12 min each on 16 vCPUs (AMD EPYC).", "r²SCAN+U single point with Bader charges, stopped by an error (52 atoms, 90 k-points, spin-polarised): 9.6 min on 32 vCPUs (AMD EPYC).", "Together these used 11 vCPU-hours."]}}